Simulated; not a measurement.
{"formula": "CuFe(PO4)2", "space_group": "P2_1/m", "property": "effective masses", "method": {"name": "r²SCAN+U without spin–orbit coupling or phonons, as the bare bands' conductivity masses, averaged over each edge's carriers at 300 K", "program": "The DFT code and BoltzTraP2 26.3.1"}, "notes": ["A carrier's mass is the harmonic mean over directions.", "The distance to the next band is the least at one k-point, among the states within 0.1 eV of the edge.", "The moments are held in their order, which a real crystal may have lost at 300 K. Another order, even of nearly the same energy, can halve or double a heavy mass.", "Values are capped at 50 mₑ. A heavier mass is only rough, and the interpolation's noise can make it far too light.", "These masses can depend strongly on the U, and with the same U two codes differed by a quarter in one of our tests. Real carriers in such a crystal may hop as small polarons, which are left out.", "The remaining notes are on the crystal's structure and ground state.", "r²SCAN binds monovalent Cu in oxides too weakly against divalent Cu and the metal, by about 0.1 eV for each Cu atom in our test against measurement. So it makes Cu₂O unstable against CuO and Cu, though the real one is stable.", "In our tests on oxides, the gap in r²SCAN with a U missed measured ones by 0.5 eV on average, and was about as often too wide as too narrow.", "r²SCAN+U can choose the wrong magnetic order, or give one to a crystal that really has none."], "caution": "Some of these results are doubtful; see the notes after them.", "values": {"electron_mass_mₑ": 1.1, "electron_masses_by_direction_mₑ": {"along b": 0.41, "at 4° from [101]": 3.9, "at 25° from a": "over 50"}, "electron_density_of_states_mass_mₑ": 4.1, "effective_density_of_conduction_states_at_300_K_per_cm3": 2.1e+20, "distance_to_the_next_conduction_band_of_its_spin_eV": 0.37, "hole_mass_mₑ": 7.7, "hole_masses_by_direction_mₑ": {"along b": 2.7, "at 18° from c": "over 50", "at 18° from the normal to the bc plane": "over 50"}, "hole_density_of_states_mass_mₑ": 12, "effective_density_of_valence_states_at_300_K_per_cm3": 1.1e+21, "distance_to_the_next_valence_band_of_its_spin_eV": 0.0}, "structure": {"cell": {"a": 4.924, "b": 5.884, "c": 10.008, "beta": 95.68}, "sites": [["Cu", "2e", 0.1483, 0.25, 0.1927], ["Fe", "2e", 0.4436, 0.25, 0.7064], ["P", "2e", 0.6164, 0.25, 0.3997], ["P", "2e", 0.9499, 0.25, 0.893], ["O", "2e", 0.2462, 0.25, 0.8715], ["O", "2e", 0.3001, 0.25, 0.3636], ["O", "2e", 0.6516, 0.25, 0.5523], ["O", "2e", 0.9059, 0.25, 0.0426], ["O", "4f", 0.2264, 0.5557, 0.1797], ["O", "4f", 0.2609, 0.5377, 0.6601]], "relaxed_in": "r²SCAN+U (U = 2.5 eV on Fe)", "starting_structure": "a calculated one from the Materials Project"}, "ground_state": {"method": "r²SCAN+U", "program": "dft", "energy_above_hull_meV_per_atom": 56, "magnetic_order": "antiferromagnetic"}, "notes_on_the_results": {"notes": ["Electrons: 0.41 mₑ along b, 3.86 at 4° from [101] and 59 at 25° from a, with a harmonic mean of 1.10. Their density-of-states mass, with all bands and valleys, is 4.06 mₑ. At the edge's own wavevector, the next band of its spin lies 0.46 eV higher. Among the states within 0.1 eV of the edge, that vertical distance falls to about 0.37 eV.", "Holes: 2.70 mₑ along b, 79 at 18° from c and 140 at 18° from the normal to the bc plane, with a harmonic mean of 7.70. Their density-of-states mass, with all bands and valleys, is 12.1 mₑ. At the edge's own wavevector, the next band of its spin lies 0.29 eV lower. Among the states within 0.1 eV of the edge, that vertical distance falls to zero.", "The gap of these bands, 0.28 eV, is well under HSE06's, 1.25, but HSE06 can overstate the gaps of such compounds, so either may be the nearer.", "The real crystal may be a metal, without these band edges.", "The magnetic cell is twice as large as the crystal's primitive cell. That folds the bands, so the next band can be the same one, brought from another wavevector."], "on_the_method": {"known_error": "We have no test on magnets or on bands as narrow as its holes', whose masses depend strongly on the functional and the U, and whose real carriers often hop as small polarons."}}, "run_times": {"this_property": ["r²SCAN+U single point with band energies, 11 runs (48 atoms, 72 k-points, spin-polarised): from 53 s (bands at 2 k-points) to 4.4 min (bands at 148 k-points) on 16 vCPUs (AMD EPYC), summing to 27 min.", "BoltzTraP2, band interpolation and Boltzmann transport (48 atoms, 20 bands, 628 irreducible k-points): 39 s on 4 vCPUs (AMD EPYC).", "Together these used 7.2 vCPU-hours."]}}